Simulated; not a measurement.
{"title": "N (adatom) + P (top layer) → N (top layer) + P (adatom), on InP(110), with its path", "sort": "an adatom's exchange into the top layer", "process": "epitaxy on InP from the vapour, or its doping, pretreatment or contamination", "equation": "N (adatom) + P (top layer) → N (top layer) + P (adatom)", "surface": "InP(110): unreconstructed, and the face of cleavage rather than the usual one of growth. It is clean. Before the step it holds one adatom, in the lowest place that was found outside the top layer. The displaced atom ends wherever the lowest path that was found leaves it, which needn't be its own lowest place.", "series": [{"series": "an adatom's exchange into the top layer, as the dopant changes (its sublattice: anion sites; crystal: InP; face: (110); cover: none)", "what_changes": "the dopant", "here": "N"}, {"series": "an adatom's exchange into the top layer, as the crystal changes (dopant: N; its sublattice: anion sites; face: (110); cover: none)", "what_changes": "the crystal", "here": "InP"}], "method": {"slab": "The slab has 5 atomic layers, and was built at the bulk's r²SCAN+rVV10 lattice constants. Its lowest layer is held, as is the underside's ending of H. The top's reconstruction and cover were chosen, and weren't tested against others. For this record DFT relaxed all but the 24 held atoms of the slab's 73 (In₃₀P₃₀NH₁₂), in a periodic cell of 12.49 by 11.77 Å at 90° (1.47 nm²) that is 22.5 Å high.", "dft": "Plane-wave PAW DFT in our DFT code, with a cutoff of 510 eV (around which the plane waves fade out), a 2×2 mesh of k-points shifted from Γ by 0.5 and 0.5 of a step, Gaussian smearing of 0.02 eV and a dipole correction. Structures were converged on r²SCAN+rVV10's own forces, to 0.03 eV/Å unless a doubt says otherwise, by our optimiser, in which a learned potential only chooses the next point. Each energy is then a single point with a search for lower electronic states, magnetic ones included. The values in HSE06-D3(BJ), rev-vdW-DF2 and RPBE are such single points on r²SCAN+rVV10's structures, and not those methods' own minima or saddles. RPBE has no dispersion term, so can put a state that dispersion binds, as it does a large adsorbed molecule, far too high.", "search": "Paths were searched with the potential PET-MAD (PET-MAD-S 1.6, learned from r²SCAN without spin), with D3(BJ) added. It relaxed 32 chains of images to 2 given ends, and found 21 paths, repeats included. 4 of the lowest paths were then tried in DFT. The record gives one that runs downhill from the gas if there is one, and otherwise the lowest, preferring those without side reactions. Each saddle has a negative curvature in DFT, and was followed down on both sides. A lower path, or another reaction altogether, may exist.", "zero_point_terms": "They are harmonic, from the vibrations of 6 atoms at and around the reacting bonds, with all the others held. Each is for r²SCAN+rVV10's own states, and needn't suit a method whose value is between others. ", "warnings": "The optimiser's points go through the program's interface for dynamics, which can warn of a trajectory's energy whenever the search jumps to an unrelated structure. A real change of electronic state at a given structure shows against its single point, and is then listed as a doubt."}, "known_errors": ["This sort of step hasn't been checked against measurements. Where 17 of our saddles' energies from the gas were set against experiments, mostly for small molecules on silicon and metals, r²SCAN+rVV10 was off by 0.38 eV on average (70% of their mean size), and too low in 16. On the same structures the error was 0.30 eV (55%) in rev-vdW-DF2, 0.28 eV (51%) in RPBE.", "In 94 random steps of this kind, a second search with two to four times the tries found a path more than 0.1 eV lower, or one with no barrier, in 6, where barriers averaged 1.0 eV. Six slower ones hadn't ended, and neither search can find a mechanism that wasn't among its routes.", "On our structures, mostly of non-metals, VASP's single points repeated 133 of r²SCAN+rVV10's barriers to 0.008 eV on average (1% of their mean size), and 159 reaction energies to 0.012 eV (1%). A finer k-mesh moved such values by under 0.01 eV on average (under 1%), and by 0.17 eV at most.", "Energies are electronic ones, extrapolated to no smearing, with no zero-point, thermal or entropy terms and no spin–orbit coupling. They hold for this slab and coverage, and the slab's size wasn't varied for this case."], "doubts": ["Some of these results are doubtful; see the notes after them."], "reacting_bonds": {"site_and_mechanism": "the N adatom takes a top P atom's place, and pushes it out onto the surface"}, "outcome": "8 saddles were found on the path.", "values": [{"quantity": "barrier"}, {"quantity": "reverse barrier"}, {"quantity": "reaction energy", "definition": "The energy of the path's end less that of the surface before the step. It's negative where the step releases energy. The product is the minimum in which this path ends, and may not be the lowest.", "eV": {"r²SCAN+rVV10": 0.36, "HSE06-D3(BJ)": 0.45, "rev-vdW-DF2": 0.38, "RPBE": 0.37}, "agreement": "The slab's 3 methods with dispersion agree on the sign, and span 0.09 eV, or 25% of r²SCAN+rVV10's value. RPBE, without dispersion, has the same sign as r²SCAN+rVV10.", "zero_point_term_to_add_eV": {"r²SCAN+rVV10": 0.0}}], "notes": ["HSE06-D3(BJ)'s values are less sure, since the program warned of saddle 6 (dispersion reference change)."], "states": {"about": "All of these are r²SCAN+rVV10's, unless a key names another method. An atom's number is its place in the cell, and a bonded neighbour is any atom within about 1.3 times the sum of the covalent radii, which at a saddle can be a mere contact. Energies count from the surface before the step, with any arriving gas far away. An imaginary wavenumber is from DFT's curvature along a direction that the optimiser's model gave, so its size is a lower limit. Bader's charges are left out where their basins were doubtful, and on a slab with covalent bonds between like atoms, where their signs can mislead. Löwdin's are on another scale, and are too positive by the electrons that their orbitals miss, as their mean shows. Atoms' moments are Hirshfeld's. A slab's gap and edges are those of the whole thin slab at its k-points, surface states and underside included, so they aren't the material's own. Those points omit Γ, so they can overstate even the slab's gap, and serve only to compare states. The dipole is the whole cell's, and is positive where its positive end is on top.", "in_order": [{"state": "the surface before the step", "is": "a minimum", "energy_eV": 0.0, "bonded_neighbours_Å": {"P5": "In8 2.45, In9 2.49, In17 2.57", "N73": "P4 1.61, In8 2.06"}, "loewdin_charges_e": {"P5": -0.31, "N73": -0.72, "mean of all atoms": 0.03}, "moments_muB": {"cell": 1.0, "N73": 0.44, "P4": 0.24}, "gap_eV": {"r²SCAN+rVV10": 1.1, "HSE06-D3(BJ)": 1.63}, "band_edges_from_the_vacuum_eV": {"r²SCAN+rVV10": {"highest_filled": -5.22, "lowest_empty": -4.12}, "HSE06-D3(BJ)": {"highest_filled": -5.46, "lowest_empty": -3.83}}, "dipole_e_Å": -0.1}, {"state": "the path's start", "is": "a minimum", "energy_eV": 0.0}, {"state": "saddle 1", "is": "a saddle", "energy_eV": 1.59, "imaginary_wavenumber_per_cm": 263, "bonded_neighbours_Å": {"P5": "N73 2.21, In17 2.56, In9 2.64, In8 2.71", "N73": "P4 1.63, P5 2.21, In8 2.17"}, "loewdin_charges_e": {"P5": -0.05, "N73": -0.67, "mean of all atoms": 0.03}, "moments_muB": {"cell": 1.0, "In8": 0.33, "P4": 0.24, "N73": 0.18}, "gap_eV": {"r²SCAN+rVV10": 0.65, "HSE06-D3(BJ)": 0.98}, "dipole_e_Å": 0.01, "other_bonds_since_the_reactants": "P5–N73 formed"}, {"state": "intermediate 1", "is": "a minimum", "energy_eV": 0.82, "other_bonds_since_the_reactants": "P5–N73 formed, and P5–In8 parted"}, {"state": "saddle 2", "is": "a saddle", "energy_eV": 1.3, "imaginary_wavenumber_per_cm": 54, "bonded_neighbours_Å": {"P5": "N73 1.73, In9 2.65, In17 2.73, In8 3.01", "N73": "P4 1.67, P5 1.73, In17 2.61"}, "loewdin_charges_e": {"P5": 0.18, "N73": -0.68, "mean of all atoms": 0.03}, "moments_muB": {"cell": 1.0, "In7": 0.27, "P5": 0.12, "P6": 0.11}, "gap_eV": {"r²SCAN+rVV10": 0.45, "HSE06-D3(BJ)": 0.72}, "dipole_e_Å": 0.05, "other_bonds_since_the_reactants": "P5–N73 and In17–N73 formed, and P4–In7, P5–In8 and In8–N73 parted"}, {"state": "intermediate 2", "is": "a minimum", "energy_eV": 0.92, "other_bonds_since_the_reactants": "P5–N73, In7–In16 and In17–N73 formed, and P4–In7, P5–In17 and In8–N73 parted"}, {"state": "saddle 3", "is": "a saddle", "energy_eV": 1.34, "imaginary_wavenumber_per_cm": 256, "bonded_neighbours_Å": {"P5": "N73 1.67, In8 2.56, In9 2.64", "N73": "P5 1.67, P4 2.11, In17 2.20, In8 2.66"}, "loewdin_charges_e": {"P5": 0.31, "N73": -0.67, "mean of all atoms": 0.03}, "moments_muB": {"cell": 1.0, "P5": 0.31, "N73": 0.31}, "gap_eV": {"r²SCAN+rVV10": 0.67, "HSE06-D3(BJ)": 1.02}, "dipole_e_Å": 0.03, "other_bonds_since_the_reactants": "P4–In8, P5–N73 and In17–N73 formed, and P5–In17 and In8–N73 parted"}, {"state": "intermediate 3", "is": "a minimum", "energy_eV": -0.34, "bonded_neighbours_Å": {"P5": "N73 1.65, In9 2.56, In8 2.57", "N73": "P5 1.65, In17 2.11, In8 2.25"}, "loewdin_charges_e": {"P5": 0.34, "N73": -0.78, "mean of all atoms": 0.03}, "moments_muB": {"cell": 1.0, "P5": 0.42, "N73": 0.3}, "gap_eV": {"r²SCAN+rVV10": 1.02, "HSE06-D3(BJ)": 1.55}, "dipole_e_Å": -0.01, "other_bonds_since_the_reactants": "P4–In8, P5–N73 and In17–N73 formed, and P4–N73 and P5–In17 parted"}, {"state": "saddle 4", "is": "a saddle", "energy_eV": 0.31, "imaginary_wavenumber_per_cm": 46, "bonded_neighbours_Å": {"P5": "N73 1.60, In9 2.61, In8 2.63", "N73": "P5 1.60, In17 2.13, In8 2.25"}, "loewdin_charges_e": {"P5": 0.51, "N73": -0.76, "mean of all atoms": 0.03}, "moments_muB": {"cell": 1.0, "In9": 0.46, "P6": 0.13}, "gap_eV": {"r²SCAN+rVV10": 0.77, "HSE06-D3(BJ)": 1.1}, "dipole_e_Å": 0.06, "other_bonds_since_the_reactants": "P4–In8, P5–N73 and In17–N73 formed, and P4–N73 and P5–In17 parted"}, {"state": "intermediate 4", "is": "a minimum", "energy_eV": 0.25, "other_bonds_since_the_reactants": "P4–In8, P5–P21, P5–N73 and In17–N73 formed, and P4–N73, P5–In17 and In9–P21 parted"}, {"state": "saddle 5", "is": "a saddle", "energy_eV": 0.37, "imaginary_wavenumber_per_cm": 105, "bonded_neighbours_Å": {"P5": "N73 1.63, P21 2.35, In9 2.73", "N73": "P5 1.63, In8 2.13, In17 2.17"}, "loewdin_charges_e": {"P5": 0.49, "N73": -0.83, "mean of all atoms": 0.03}, "moments_muB": {"cell": 1.0, "P5": 0.51, "P6": 0.13}, "gap_eV": {"r²SCAN+rVV10": 0.91, "HSE06-D3(BJ)": 1.37}, "dipole_e_Å": 0.08, "other_bonds_since_the_reactants": "P4–In8, P5–P21, P5–N73 and In17–N73 formed, and P4–N73, P5–In8, P5–In17 and In9–P21 parted"}, {"state": "intermediate 5", "is": "a minimum", "energy_eV": 0.22, "other_bonds_since_the_reactants": "P4–In8, P5–P21, P5–N73 and In17–N73 formed, and P4–N73, P5–In8 and In9–P21 parted"}, {"state": "saddle 6", "is": "a saddle", "energy_eV": 0.41, "imaginary_wavenumber_per_cm": 98, "bonded_neighbours_Å": {"P5": "N73 1.64, P21 2.37, P6 2.56, In9 2.79", "N73": "P5 1.64, In8 2.18, In17 2.18"}, "loewdin_charges_e": {"P5": 0.55, "N73": -0.84, "mean of all atoms": 0.03}, "moments_muB": {"cell": 1.0, "P5": 0.21, "In7": 0.14, "P6": 0.13, "P4": 0.12}, "gap_eV": {"r²SCAN+rVV10": 0.5, "HSE06-D3(BJ)": 0.74}, "dipole_e_Å": 0.18, "other_bonds_since_the_reactants": "P4–In8, P5–P6, P5–P21, P5–N73 and In17–N73 formed, and P4–N73, P5–In8, P5–In17 and In9–P21 parted"}, {"state": "intermediate 6", "is": "a minimum", "energy_eV": 0.3, "other_bonds_since_the_reactants": "P4–In8, P5–P6, P5–P21, P5–N73 and In17–N73 formed, and P4–N73, P5–In8, P5–In17 and In9–P21 parted"}, {"state": "saddle 7", "is": "a saddle", "energy_eV": 0.79, "imaginary_wavenumber_per_cm": 59, "bonded_neighbours_Å": {"P5": "N73 1.63, P6 2.31, In9 2.75", "N73": "P5 1.63, In17 2.18, In8 2.29"}, "loewdin_charges_e": {"P5": 0.53, "N73": -0.78, "mean of all atoms": 0.03}, "moments_muB": {"cell": 1.0, "P5": 0.25, "In8": 0.15}, "gap_eV": {"r²SCAN+rVV10": 0.42, "HSE06-D3(BJ)": 0.65}, "dipole_e_Å": 0.09, "other_bonds_since_the_reactants": "P4–In8, P5–P6, P5–N73 and In17–N73 formed, and P4–N73, P5–In8, P5–In17 and P6–In9 parted"}, {"state": "intermediate 7", "is": "a minimum", "energy_eV": -0.08, "other_bonds_since_the_reactants": "P5–P6, P5–P21, P5–N73, In8–In9, In9–P11 and In17–N73 formed, and P4–N73, P5–In8, P5–In17, P6–In9 and In9–P21 parted"}, {"state": "saddle 8", "is": "a saddle", "energy_eV": 1.77, "imaginary_wavenumber_per_cm": 147, "bonded_neighbours_Å": {"P5": "P6 2.11, In9 2.57", "N73": "In17 2.13, In8 2.14, In9 2.24"}, "loewdin_charges_e": {"P5": 0.1, "N73": -0.82, "mean of all atoms": 0.03}, "moments_muB": {"cell": 1.0, "In9": 0.33, "P5": 0.24}, "gap_eV": {"r²SCAN+rVV10": 0.56, "HSE06-D3(BJ)": 0.85}, "dipole_e_Å": 0.05, "other_bonds_since_the_reactants": "P4–In8, P5–P6, In9–N73 and In17–N73 formed, and P4–N73, P5–In8, P5–In17 and P6–In9 parted"}, {"state": "the path's end", "is": "a minimum", "energy_eV": 0.36, "bonded_neighbours_Å": {"P5": "P6 2.15, In9 2.47", "N73": "In9 2.05, In8 2.07, In17 2.12"}, "loewdin_charges_e": {"P5": -0.09, "N73": -0.88, "mean of all atoms": 0.03}, "moments_muB": {"cell": 1.0, "P5": 0.61, "P6": 0.15}, "gap_eV": {"r²SCAN+rVV10": 1.14, "HSE06-D3(BJ)": 1.62}, "dipole_e_Å": -0.05, "other_bonds_since_the_reactants": "P4–In8, P5–P6, In9–N73 and In17–N73 formed, and P4–N73, P5–In8, P5–In17 and P6–In9 parted"}]}, "structures": {"about": "Positions in Å of the reacting groups and the atoms that hold them, with the vacuum along +z. The slab is periodic in its plane, so two bonded atoms may be printed a cell apart. The minima and saddles are r²SCAN+rVV10's.", "the path's start": "P4 1.81 4.33 16.13; P5 6.27 4.06 15.98; P6 10.23 4.03 15.99; In8 4.52 5.70 15.48; In9 8.27 5.37 15.27; In17 6.22 2.85 13.71; P21 8.32 7.28 13.65; N73 2.74 5.58 16.52", "saddle 1": "P4 2.36 4.01 15.94; P5 5.94 4.10 16.01; P6 10.45 4.14 15.97; In8 4.80 6.56 16.03; In9 8.22 5.25 15.34; In17 6.17 2.92 13.75; P21 8.29 7.24 13.71; N73 3.82 4.64 16.30", "saddle 2": "P4 3.08 3.96 15.84; P5 5.96 4.15 16.02; P6 10.29 4.16 15.95; In8 4.26 6.60 16.43; In9 8.16 5.37 15.19; In17 6.16 2.79 13.66; P21 8.29 7.32 13.61; N73 4.53 4.26 15.05", "saddle 3": "P4 3.17 3.93 15.78; P5 6.13 4.80 16.42; P6 10.47 4.09 16.03; In8 4.17 6.21 15.57; In9 8.49 5.42 15.41; In17 6.06 2.72 13.69; P21 8.35 7.27 13.68; N73 5.25 3.79 15.43", "saddle 4": "P4 2.24 4.09 16.02; P5 6.59 5.64 15.78; P6 10.68 3.96 16.04; In8 4.02 5.57 15.21; In9 9.14 5.98 16.19; In17 6.27 2.83 13.59; P21 8.27 7.15 13.84; N73 5.93 4.40 15.00", "saddle 5": "P4 2.33 4.04 15.98; P5 7.39 5.52 15.36; P6 10.68 4.11 16.12; In8 4.17 5.40 15.08; In9 9.44 6.41 16.92; In17 6.28 2.89 13.57; P21 8.20 7.06 13.78; N73 6.13 4.59 14.92", "saddle 6": "P4 2.23 4.10 15.99; P5 7.71 5.41 15.37; P6 10.05 4.48 15.81; In8 4.28 5.32 15.20; In9 9.30 6.97 17.03; In17 6.31 2.93 13.62; P21 8.27 7.05 13.75; N73 6.32 4.59 15.04", "saddle 7": "P4 2.16 4.14 15.98; P5 7.66 4.27 16.29; P6 9.93 4.13 15.90; In8 4.38 5.30 15.37; In9 7.51 7.02 16.34; In17 6.30 2.82 13.59; P21 8.30 7.26 13.75; N73 6.39 4.20 15.27", "saddle 8": "P4 2.09 4.10 15.99; P5 8.25 3.92 16.59; P6 10.22 3.98 15.83; In8 4.29 5.22 15.34; In9 7.51 6.27 15.86; In17 6.32 3.00 13.76; P21 8.32 7.31 13.64; N73 6.29 4.48 15.29", "the path's end": "P4 2.33 4.03 16.00; P5 9.74 5.55 17.06; P6 10.80 3.98 16.04; In8 4.31 5.28 15.18; In9 7.81 5.50 15.51; In17 6.24 2.91 13.70; P21 8.29 7.21 13.65; N73 6.15 4.32 15.28"}, "notes_on_the_results": {"doubts": ["The program warned of the electronic state or energy of intermediate 5 (unconfirmed state).", "The program warned of the electronic state or energy of saddle 8 (unconfirmed state)."]}, "run_times": ["relaxations with the learned potential PET-MAD and D3(BJ), 6 runs (73 atoms): 29 to 183 s each on 8 vCPUs (AMD EPYC, Intel Xeon).", "r²SCAN+rVV10 relaxation in our DFT code, with the learned potential PET-MAD choosing the steps, 3 runs (73 atoms): 178 to 328 s each on 16 vCPUs (AMD EPYC, Intel Xeon).", "r²SCAN+rVV10 single point in our DFT code, with a search for lower electronic states, 40 runs (73 atoms): 168 to 1,216 s each on 16 vCPUs (AMD EPYC, Intel Xeon).", "search for the step's paths with the learned potential PET-MAD and D3(BJ), 2 runs (73 atoms): 3,401 to 5,317 s each on 16 vCPUs (AMD EPYC).", "r²SCAN+rVV10 search for saddles and their ends in our DFT code, with the learned potential PET-MAD choosing the steps, 5 runs (73 atoms): 10,124 to 54,114 s each on 16 vCPUs (AMD EPYC, Intel Xeon).", "rev-vdW-DF2 single point in our DFT code, with a search for lower electronic states (73 atoms): 142 s on 16 vCPUs (Intel Xeon).", "RPBE single point in our DFT code, with a search for lower electronic states (73 atoms): 116 s on 16 vCPUs (Intel Xeon).", "HSE06-D3(BJ) single point in our DFT code, with a search for lower electronic states (73 atoms): 617 s on 16 vCPUs (AMD EPYC).", "rev-vdW-DF2 single points on 10 structures in our DFT code, with a search for lower electronic states, 2 runs (73 atoms): 1,183 to 1,373 s each on 16 vCPUs (AMD EPYC).", "RPBE single points on 10 structures in our DFT code, with a search for lower electronic states, 2 runs (73 atoms): 911 to 1,261 s each on 16 vCPUs (AMD EPYC, Intel Xeon).", "HSE06-D3(BJ) single points on 10 structures in our DFT code, with a search for lower electronic states (73 atoms): 6,062 s on 16 vCPUs (AMD EPYC).", "r²SCAN+rVV10 force constants by finite differences in our DFT code, 22 runs (73 atoms): 701 to 3,285 s each on 16 vCPUs (AMD EPYC, Intel Xeon).", "HSE06-D3(BJ) single points on 10 structures in our DFT code, with a search for lower electronic states (73 atoms): 186 s on one H100."]}